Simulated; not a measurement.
{"formula": "SrCaPd4In2", "space_group": "P-6m2", "property": "Bader charges", "method": {"name": "r²SCAN, with Bader's analysis of the density", "program": "our DFT code", "known_error": "In our tests on over 100 crystals, our DFT code's and VASP's mean charges of an element differed by 0.01 e in the median, and by about 0.3 e at most, in perchlorates, where our DFT code's match a calculation with all the electrons."}, "notes": ["A Bader charge is not an oxidation state: in a salt it's usually smaller, and in an alloy it also counts how the atoms share the space.", "Our own script averages the atoms' charges, and gives any maximum of the density on a bond between two like atoms of a non-metal or metalloid to those atoms.", "Electrons between the atoms, as in an electride, count as an atom's unless the density has a maximum there."], "values": {"mean_charges_e": {"Sr": 1.39, "Ca": 1.4, "Pd": -0.85, "In": 0.3}, "mean_basin_volumes_Å3": {"Sr": 19.8, "Ca": 13.7, "Pd": 24.4, "In": 22.9}}, "structure": {"cell": {"a": 4.6, "c": 9.644}, "sites": [["Sr", "1a", 0, 0, 0], ["Ca", "1d", "1/3", "2/3", 0.5], ["Pd", "2g", 0, 0, 0.331], ["Pd", "2h", "1/3", "2/3", 0.2003], ["In", "2i", "2/3", "1/3", 0.2637]], "relaxed_in": "r²SCAN", "starting_structure": "a calculated one from the Open Quantum Materials Database"}, "ground_state": {"method": "r²SCAN", "program": "our DFT code", "energy_above_hull_meV_per_atom": 21, "magnetic_order": "none"}, "run_times": {"this_property": ["Our DFT code, r²SCAN single point with Bader charges (8 atoms, 605 k-points): 28 s on 4 vCPUs (AMD EPYC)."]}}